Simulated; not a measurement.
{"formula": "Mn2RhS4", "space_group": "P4_122", "property": "refractive index and optical absorption", "method": {"name": "r²SCAN by independent particles, moved to HSE06's gap, without excitons, local fields, phonons or spin–orbit coupling", "program": "dft", "known_error": "We have no test on magnets, and in our tests on 54 other crystals with direct gaps over 1.2 eV, it missed the refractive index measured below the gap by 3% on average."}, "notes": ["HSE06 can hold up moments and open a false gap in a compound that is really a metal, as many with one d electron or a mixed valence are.", "The onsets share the error of HSE06's gap. In our tests on 44 magnetic insulators of 3d metals, HSE06 missed the measured gap, mostly an edge of absorption, by 0.7 eV on average, and was usually too wide.", "The remaining notes are on the crystal's structure and ground state.", "r²SCAN can choose the wrong magnetic order, or give one to a crystal that really has none."], "caution": "Some of these results are doubtful; see the notes after them.", "structure": {"cell": {"a": 7.167, "c": 9.957}, "sites": [["Mn", "4a", 0, 0.2474, 0], ["Mn", "4c", 0.2566, 0.2566, 0.375], ["Rh", "4b", 0.5, 0.2485, 0], ["S", "8d", 0.0177, 0.2577, 0.7586], ["S", "8d", 0.2579, 0.4747, 0.9876]], "relaxed_in": "r²SCAN", "starting_structure": "a calculated one from the Alexandria database"}, "values": {"refractive_index_at_long_wavelengths": 3.46, "electronic_permittivity": 11.9, "refractive_index_at_589_nm": 3.74, "refractive_index_at_589_nm_by_polarisation": {"across c": 3.76, "along c": 3.71}, "birefringence_at_long_wavelengths": 0.109, "birefringence_at_589_nm": 0.046, "abbe_number": null, "onset_of_direct_absorption_at_1_per_μm_eV": 1.15, "onset_above_band_gap_eV": 0.12, "onset_of_direct_absorption_at_10_per_μm_eV": 1.28, "direct_absorption_at_589_nm_per_μm": 22, "efficiency_of_an_ideal_solar_cell_0.5_μm_thick_by_direct_absorption_percent": 28.7}, "ground_state": {"method": "r²SCAN", "program": "dft", "energy_above_hull_meV_per_atom": 30, "magnetic_order": "antiferromagnetic", "kind_of_order_is_decided_in_this_method": false}, "notes_on_the_results": {"notes": ["Every transition is moved up by 0.68 eV, which makes the least direct gap 1.13 eV, as in HSE06. The band gap in HSE06 is 1.03 eV, and without phonons nothing is absorbed between the two.", "The transition across r²SCAN's least direct gap is forbidden or nearly so: its Kane energy 2|p|²/m is under 0.01 eV. The first transition at that point whose mean Kane energy is 1 eV or more lies 1.96 eV higher.", "Up to 8 eV, the mean ε₂, smoothed by 0.1 eV, has peaks of 6.1 at 1.4 eV and 12 at 3.3 eV.", "Light of 589 nm lies above the direct gap, so the index there is the real part of a complex one, which we haven't tested and which can change fast with the wavelength. The mean index doesn't rise from 656 nm to 486, where it is 3.85 and 3.47, so it has no Abbe number.", "Sunlight (AM1.5G) offers 46.7 mA/cm² above the band gap of 1.03 eV, of which a film 500 nm thick on a mirror, with no reflection at its front, absorbs 42.4 by direct transitions. With only the radiative loss of a perfect absorber with that gap, a film's efficiency would be 28.7%. That is as uncertain as the absorption near the edge.", "The shift exceeds the gap that it corrects, so the strength of the absorption near the edge is uncertain. Where that absorption is strong, the index is uncertain too, even at long wavelengths. In a magnet one shift for all transitions is crude, and those within an ion's own shell, which colour many such crystals, are missing. Its magnetic order, with its orbitals, has less symmetry than the given structure, and so adds to any difference between polarisations. Domains, or warmth, would average that part out.", "The remaining notes are on the crystal's structure and ground state.", "The magnetic order is undecided, since the lowest states are too close to rank with confidence.", "In its magnetic order, a distortion shifts atoms by up to 0.10 Å, which is averaged out in the structure that is given.", "Without a U, the gap in r²SCAN of a compound with moments on an open d shell can be several times too narrow."]}, "run_times": {"this_property": ["HSE06 single point with band energies (56 atoms, 4 k-points, bands at 7 k-points, spin-polarised): 2.3 min on 32 vCPUs (AMD EPYC).", "r²SCAN single point with independent-particle optics (56 atoms, 96 k-points, 48-point k-mesh for the optics, 604 bands, k·p interpolation between the k-points, spin-polarised): 6.5 min on 16 vCPUs (AMD EPYC).", "r²SCAN single point with independent-particle optics (56 atoms, 96 k-points, 1 k-point for the optics, 186 empty bands, spin-polarised): 12 min on 16 vCPUs (AMD EPYC).", "Together these used 6.0 vCPU-hours."]}}